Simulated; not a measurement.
{"formula": "Nb4ZnGa", "space_group": "P4/mcc", "property": "relaxed structure and formation energy", "method": {"name": "r²SCAN", "program": "dft", "known_error": "On alloys and other crystals with few anions or none in our tests, it missed measured formation enthalpies by 0.05 eV per atom and volumes by 1.5% on average. Its competing phases and elements may have used any of our builds. Put on one zero, their energies agreed within 0.13 meV per atom in nine of ten, but about one magnetic run in fifty ended in another state."}, "notes": ["A learned potential took the relaxation's first steps, and DFT finished it. No distortion of lower symmetry was looked for, except any that an order of spins or orbitals brings, so the crystal may be unstable against one.", "The hull is built from a list of measured and predicted phases of these elements, in the same method. Most of those were relaxed by a learned potential and then loosely by DFT, which in a few left the potential's cell as it was.", "In our tests the cohesive energies of 22 transition metals missed by 0.4 eV per atom on average, and a compound carries its elements' errors in proportion.", "The states at the Fermi level are averaged over about 0.1 eV.", "The formation energy is relative to bcc Nb, hcp Zn and α-Ga.", "Our list of phases has no other structure of this formula, so none was compared."], "structure": {"cell": {"a": 6.271, "c": 5.151}, "sites": [["Nb", "8m", 0.1522, 0.3441, 0], ["Zn", "2a", 0, 0, 0.25], ["Ga", "2c", 0.5, 0.5, 0.25]], "relaxed_in": "r²SCAN", "before_relaxation": {"source": "a calculated one from the Alexandria database", "space_group": "P4/mcc", "cell": {"a": 6.316, "c": 5.175}, "sites": [["Nb", "8m", 0.1527, 0.3449, 0], ["Zn", "2a", 0, 0, 0.25], ["Ga", "2c", 0.5, 0.5, 0.25]]}}, "values": {"formation_energy_eV_per_atom": -0.176, "energy_above_hull_meV_per_atom": 75, "cohesive_energy_eV_per_atom": 5.18, "band_gap_eV": 0.0, "states_at_fermi_level_per_eV_per_atom": 0.66, "unenhanced_sommerfeld_coefficient_mJ_per_K2_per_mol_of_atoms": 1.56, "density_g_per_cm3": 8.31, "volume_Å3_per_atom": 16.88, "magnetic_order": "none", "dimensions_of_bonding": 3, "is_polar": false, "nearest_neighbours_Å": {"Ga–Ga": 2.58, "Zn–Zn": 2.58, "Nb–Zn": 2.69}, "neighbours": {"Nb": "2 Zn at 2.69 Å, 2 Ga at 2.72 Å and 11 Nb (1 at 2.73 and 10 at 3.09 to 3.38 Å)", "Zn": "2 Zn at 2.58 Å and 8 Nb at 2.69 Å", "Ga": "2 Ga at 2.58 Å and 8 Nb at 2.72 Å"}, "lowest_mixture_of_other_formulas": [{"formula": "Nb3Ga2", "space_group": "P4/mbm", "share_of_atoms": 0.417, "formation_energy_eV_per_atom": -0.449, "structure_is_from": "the Materials Project"}, {"formula": "Nb6Zn7", "space_group": "R-3m", "share_of_atoms": 0.309, "formation_energy_eV_per_atom": -0.204, "structure_is_from": "the Materials Project"}, {"formula": "Nb", "share_of_atoms": 0.274}], "energy_above_that_mixture_meV_per_atom": 75}, "notes_on_the_results": {"notes": ["No lower state came from starting with parallel or opposed spins."]}, "run_times": {"relaxation_and_ground_state": ["The learned potential PET-MAD, first guess at the structure, which DFT may not use (12 atoms): 16 s on 4 vCPUs (AMD EPYC).", "r²SCAN single point, 10 runs (12 atoms): from 8 s (160 k-points, light settings) to 23 s (160 k-points, spin-polarised, light settings) on 4 vCPUs (AMD EPYC), summing to 2.5 min.", "r²SCAN single point (24 atoms, 80 k-points, spin-polarised, light settings): 8 s on 16 vCPUs (AMD EPYC).", "r²SCAN relaxation (12 atoms, 180 k-points, 5 steps): 6 s on 16 vCPUs (AMD EPYC).", "r²SCAN single point with band energies (12 atoms, 250 k-points, bands at 126 k-points): 21 s on 16 vCPUs (Intel Xeon).", "Together these used 21 vCPU-minutes."]}}